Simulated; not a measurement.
{"formula": "MgCdZn2Te4", "space_group": "I-42m", "property": "point defect", "of": {"defect": "Zn vacancy"}, "method": {"name": "r²SCAN+rVV10 supercell at one k-point, searched from several starting structures in PBEsol, corrected for its size, and set against HSE06's band edges", "program": "VASP 6.6.1, with our DFT code for the band edges and the permittivity, and pydefect 0.10.1 for the correction", "known_error": "This sort of defect wasn't checked systematically, but donors' levels deeper than 0.1 eV were 0.4 eV from measured ones on average, and anion vacancies' 0.6 eV, and localised holes were up to 0.8 eV too deep; formation energies were 0.5 eV off for Schottky and Frenkel pairs, nearly all in halides, and a like calculation of neutral oxygen vacancies was 0.8 eV off."}, "notes": ["Charges from +4 to −2 were calculated, in a supercell of 48 atoms whose images lie 11.7 Å apart. There, at one mean-value k-point, away from Γ, VASP relaxed 34 defect structures with PBEsol, and then, with r²SCAN+rVV10, the best at each charge that the defect held. A relaxation stops, often at its first step in the second functional, once it is predicted to gain under 4 meV more in the first or 8 meV in the second, and that gain is counted. One that runs out of steps may have up to 50 meV left. The size correction (after Kumagai and Oba) uses a static permittivity of 9.5 to 9.6 by axis.", "The remaining notes are on the crystal's structure and ground state.", "The gap in r²SCAN+rVV10 is typically 20 to 30% too narrow, by our tests.", "With spin–orbit coupling a gap in r²SCAN+rVV10 is usually too narrow, so it needn't be nearer the real one than the gap without."], "caution": "Some of these results are doubtful; see the notes after them.", "values": {"host_band_gap_eV": 2.24, "stable_charges": [2, 0, -1, -2], "further_charges_may_be_stable": true, "transition_levels": [{"charges": "+2/0", "above_valence_band_eV": 0.05, "below_conduction_band_eV": 2.19}, {"charges": "0/-1", "above_valence_band_eV": null, "below_conduction_band_eV": null}, {"charges": "-1/-2", "above_valence_band_eV": 0.86, "below_conduction_band_eV": 1.38, "kind": "hole localised at the defect"}], "formation_energy_with_fermi_level_at_valence_band_top_eV": {"+3": 2.09, "+2": 1.89, "0": 1.98, "-1": 2.25, "-2": 3.11}, "formation_energy_with_fermi_level_in_mid_gap_eV": 0.88, "growth_for_these_energies": {"favours_the_defect": "most", "chemical_potentials_from_elements_at_0_K_eV": {"Zn": -0.98}, "in_equilibrium_with": ["the phases into which the crystal would decompose, in its place", "solid MgTe from the Materials Project", "solid ZnTe from the Materials Project", "solid MgTe₂ from the Materials Project"]}, "opposite_growth": {"chemical_potentials_from_elements_at_0_K_eV": {"Zn": -0.04}, "in_equilibrium_with": ["the phases into which the crystal would decompose, in its place", "elemental Cd", "solid CdTe from the Materials Project", "solid ZnTe from the Materials Project"], "adds_to_formation_energy_eV": 0.94}, "unpaired_electrons": {"+2": 0, "0": 0, "-1": 1, "-2": 0}, "capture_of_a_carrier": {"charge_before": -1, "captures": "electron", "zero_phonon_line_eV": 1.38, "relaxation_energy_eV": 0.32, "mean_phonon_energy_meV": 17, "huang_rhys_factor": 18.8, "classical_barrier_to_nonradiative_capture_eV": 0.87, "emission_peak_if_radiative_eV": 1.06, "emission_width_at_300_K_eV": 0.31}}, "structure": {"cell": {"a": 6.249, "c": 12.684}, "sites": [["Mg", "2a", 0, 0, 0], ["Cd", "2b", 0, 0, 0.5], ["Zn", "4d", 0, 0.5, 0.25], ["Te", "8i", 0.2469, 0.2469, 0.134]], "relaxed_in": "r²SCAN+rVV10", "starting_structure": "a calculated one from the Alexandria database"}, "ground_state": {"method": "r²SCAN+rVV10", "program": "our DFT code", "energy_above_hull_meV_per_atom": 17, "magnetic_order": "none"}, "notes_on_the_results": {"notes": ["Aligned by the mean electrostatic potential, HSE06's valence-band top lies 0.25 eV below r²SCAN+rVV10's, and its conduction-band bottom 0.18 eV above r²SCAN+rVV10's, whose gap is 1.81 eV with the supercell's settings. These values leave out spin–orbit coupling, which narrows the ground state's gap by 0.27 eV. Unless it is said below, a deep level stays put while those edges move, so its depth changes by that edge's shift.", "The level (+2/0) takes more than one electron at once, and there the charge +1 lies at most 0.05 eV higher (which is what a free hole adds to the charge of 0), so the size of any negative U isn't known. The level (0/−1) isn't settled, since if the localised hole comes out too deep, it comes out too near the valence band. The crossing (0/−2) doesn't depend on that, and lies 0.56 eV above the valence-band top. At the level (−1/−2) the hole is localised on a single Te (one with 1 Cd, 1 Mg and 1 Zn neighbours). Its energy is taken from the orbital that it empties, in the distorted cell with that orbital filled, since r²SCAN would spread it out, and moves with the valence-band top from r²SCAN to HSE06.", "At a charge of −2, its 4 nearest Te (at first 2.65 Å away) move about 0.15 Å inwards. At a charge of 0, its 4 nearest Te (at first 2.65 Å away) move by 0.1 to 0.6 Å inwards, and two Te have formed a bond of 2.83 Å. At a charge of +2, one Te atom nearby moves 3.2 Å, into the empty site, and then has 3 Te at 2.89 to 2.98 Å. At a charge of −1 the defect has the localised hole. 55% of its orbital is on one Te, with 7% on another Te nearby. The first Te's bond to Zn, of 2.59 Å, lengthens by 0.08 Å, its bond to Mg, of 2.71 Å, lengthens by 0.08 Å, and its bond to Cd, of 2.76 Å, lengthens by 0.07 Å. The Te moves 0.35 Å relative to those neighbours.", "These energies put the crystal 17 meV per atom above its competing phases of other formulas, which is within the functional's error, so it is taken as level with them, which narrows the chemical potentials' range or fixes them.", "At a charge of −1 the defect can capture an electron from the conduction-band bottom, which frees 1.38 eV. The atoms then move, by 5.3 amu^½ Å in mass-weighted distance, and give 0.32 eV to phonons, so the emission peaks at 1.06 eV. Of that relaxation, 0.08 eV is the correction for the cell's size, mostly for the ions' polarisation beyond it. The motion and its forces are only those within the cell. By the forces that set off that motion, the phonons' mean energy is 17 meV, and so the Huang–Rhys factor is 19. That makes the band 0.17 eV wide at half its height in the cold, and 0.31 eV at 300 K. The two states' parabolas cross 0.87 eV up, which is the classical barrier to capture without light. Any error in HSE06's gap passes into these energies. Stiff modes rule the phonons' mean energy, so the Huang–Rhys factor is a lower bound. In our tests in GaN, this method's emission peaks were 0.15 to 0.9 eV too low.", "At a charge of 0 or above, the vacancy's holes can bond the anions around it in many ways. So further starting structures brought those anions together, or moved one towards the empty site. The most promising new structures, if any, were also relaxed in r²SCAN+rVV10, and count where it finds them clearly lower. A still lower one isn't ruled out. That near the valence-band top, and at so high a charge, (+2/0) may not lie in the gap at all, given the error of the correction for the cell's size.", "These numbers aren't settled, and are only for information. Counted from the valence-band top, the runs put the level (0/−1) at 0.27 eV.", "With the Fermi level less than 0.68 eV below the conduction-band bottom its energy is below zero, so it would form until it had pushed the Fermi level back.", "At a charge of +3, where it isn't stable, the last carriers may be the band's own, which only so small a cell holds near the defect. The level (+2/0) lies inside r²SCAN's own valence band, and would leave the gap if it moved with that edge to HSE06's. The charge −1 is stable by only 0.30 eV, which is within this method's error, so it may not be stable at all. At a charge of +2 it has in effect become Te on Zn's site beside a vacancy of Te. No barrier to that change was calculated, so a plain vacancy may persist, with other levels. Only the nearest neighbours are listed, so longer bonds may be left out."]}, "run_times": {"this_property": ["Our DFT code, r²SCAN single point, 2 runs (8 atoms): 4 s (36 k-points) and 11 s (147 k-points) on 4 vCPUs.", "Our DFT code, r²SCAN single point with band energies, 2 runs (8 atoms, 36 k-points): 6 s (bands at 17 k-points) and 15 s (bands at 39 k-points) on 4 vCPUs (AMD EPYC).", "Our DFT code, HSE06 single point with band energies (8 atoms, 75 k-points, bands at 3 k-points): 95 s on 16 vCPUs (AMD EPYC).", "Our DFT code, r²SCAN single point with band energies (8 atoms, 75 k-points, bands at 4 k-points): 10 s on 4 vCPUs (AMD EPYC).", "Our DFT code, r²SCAN DFPT Γ-point phonons, permittivity and Born charges with their ground state (8 atoms, 75 k-points, 6×6×6 k-mesh for the density and further k-points of its own for the field's response): 44 s on 16 vCPUs (AMD EPYC).", "pydefect, finite-size charge corrections, 45 runs: 2 to 4 s each on 4 vCPUs (AMD EPYC), summing to 1.8 min.", "Its runs, timed or not, include those on the perfect crystal, and any on an element, but not those behind its hull of competing phases."]}}